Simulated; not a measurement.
{"formula": "NaCu2Te2", "space_group": "P-3m1", "property": "relaxed structure and formation energy", "method": {"name": "r²SCAN", "program": "dft", "known_error": "On compounds other than oxides and halides in our tests, it missed measured formation enthalpies by 0.06 eV per atom and volumes by 1.6% on average. Its competing phases and elements may have used any of our builds. Put on one zero, their energies agreed within 0.13 meV per atom in nine of ten, but about one magnetic run in fifty ended in another state."}, "notes": ["A learned potential took the relaxation's first steps, and DFT finished it. No distortion of lower symmetry was looked for, except any that an order of spins or orbitals brings, so the crystal may be unstable against one.", "The values with spin–orbit coupling rest on a further run, with no atom moved. All the others leave it out.", "The hull is built from a list of measured and predicted phases of these elements, in the same method. Most of those were relaxed by a learned potential and then loosely by DFT, which in a few left the potential's cell as it was.", "In our tests the cohesive energies of 22 transition metals missed by 0.4 eV per atom on average, and a compound carries its elements' errors in proportion.", "The states at the Fermi level are averaged over about 0.1 eV.", "The formation energy is relative to bcc Na, fcc Cu and trigonal Te.", "Our list of phases has no other structure of this formula, so none was compared."], "structure": {"cell": {"a": 4.144, "c": 7.917}, "sites": [["Na", "1a", 0, 0, 0], ["Cu", "2d", "1/3", "2/3", 0.404], ["Te", "2d", "1/3", "2/3", 0.73]], "relaxed_in": "r²SCAN", "before_relaxation": {"source": "a calculated one from the Alexandria database", "space_group": "P-3m1", "cell": {"a": 4.168, "c": 8}, "sites": [["Na", "1a", 0, 0, 0], ["Cu", "2d", "1/3", "2/3", 0.4046], ["Te", "2d", "1/3", "2/3", 0.7304]]}}, "values": {"formation_energy_eV_per_atom": -0.405, "energy_above_hull_meV_per_atom": 10, "cohesive_energy_eV_per_atom": 3.09, "band_gap_eV": 0.0, "states_at_fermi_level_per_eV_per_atom": 0.57, "unenhanced_sommerfeld_coefficient_mJ_per_K2_per_mol_of_atoms": 1.35, "density_g_per_cm3": 5.72, "volume_Å3_per_atom": 23.55, "magnetic_order": "none", "formation_energy_with_spin_orbit_eV_per_atom": -0.402, "band_gap_with_spin_orbit_eV": 0.0, "states_at_fermi_level_with_spin_orbit_per_eV_per_atom": 0.53, "dimensions_of_bonding": 3, "is_polar": false, "nearest_neighbours_Å": {"Cu–Te": 2.58, "Na–Te": 3.21}, "neighbours": {"Na": "6 Te at 3.21 Å [NaTe₆ octahedron, angles 80 to 100°]", "Cu": "4 Te (1 at 2.58 and 3 at 2.62 Å) and 3 Cu at 2.84 Å [CuTe₄ tetrahedron, angles 105 to 114°]", "Te": "4 Cu (1 at 2.58 and 3 at 2.62 Å) and 3 Na at 3.21 Å"}, "shortest_distances_of_other_pairs_Å": {"Na–Cu": 3.99}, "lowest_mixture_of_other_formulas": [{"formula": "Na3Cu4Te4", "space_group": "Pbam", "share_of_atoms": 0.733, "formation_energy_eV_per_atom": -0.534, "structure_is_by_analogy": true}, {"formula": "CuTe", "space_group": "C2/m", "share_of_atoms": 0.267, "formation_energy_eV_per_atom": -0.091, "structure_is_from": "our own calculations"}], "energy_above_that_mixture_meV_per_atom": 10}, "notes_on_the_results": {"notes": ["Through its 6 Te, Na shares edges with 6 Na and 6 Cu, and corners with 12 Cu. Through its 4 Te, Cu shares edges with 3 Na and 3 Cu, and corners with 6 Na and 6 Cu (Cu–Te–Cu 105°).", "The CuTe in the mixture lies 12 meV per atom below a measured form, which is in space group Pmmn (COD 1526237).", "The relaxed crystal is itself among the listed phases, one from Alexandria.", "No lower state came from starting with parallel or opposed spins."]}, "run_times": {"relaxation_and_ground_state": ["The learned potential PET-MAD, first guess at the structure, which DFT may not use (5 atoms): 12 s on 4 vCPUs (Intel Xeon).", "r²SCAN single point, 12 runs: from 7 s (5 atoms, 375 k-points, light settings) to 21 s (5 atoms, 375 k-points, spin-polarised, light settings) on 4 vCPUs (Intel Xeon), summing to 2.4 min.", "r²SCAN single point, 2 runs (10 atoms, spin-polarised, light settings): 11 s (250 k-points) and 17 s (288 k-points) on 16 vCPUs (Intel Xeon).", "r²SCAN relaxation (5 atoms, 405 k-points, 5 steps): 16 s on 4 vCPUs (Intel Xeon).", "r²SCAN single point with band energies (5 atoms, 450 k-points, bands at 202 k-points): 19 s on 4 vCPUs (Intel Xeon).", "r²SCAN single point with density of states (5 atoms, 196 k-points, 1,568-point k-mesh for the density of states): 13 s on 4 vCPUs (Intel Xeon).", "r²SCAN+SOC single point with density of states (5 atoms, 196 k-points, 1,568-point k-mesh for the density of states): 14 s on 16 vCPUs (Intel Xeon).", "Together these used 25 vCPU-minutes."]}}